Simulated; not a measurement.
{"formula": "Fe5Si", "space_group": "P-3m1", "property": "surface energy and work function", "of": {"face": "(0 0 0 1)", "terminations": ["half a plane of Fe, with Si at 0.87 Å beneath it as cut", "half a plane of Fe, with Fe at 0.74 Å and Fe at 1.61 Å beneath it as cut"]}, "method": {"name": "r²SCAN on a slab", "program": "dft", "known_error": "In our r²SCAN tests on four faces of Fe and Ni, work functions were 0.25 to 1.0 eV too low, and Fe's mean surface energy matched measurement; other magnets' are untested."}, "notes": ["The slab was started in the crystal's magnetic order, and no other was tried at the face.", "The surface stress is rough: in our test on one face of a metal, it went from 0.8 to 1.9 N/m with the mesh and the thickness.", "The moments are sizes, for each element's outermost atoms, however deep those lie. Each is within a sphere whose radius is about 0.4 of its atom's shortest bond, so a change in that bond at the face changes the value by that alone.", "The cut leaves half of one plane on each side, and a face that ends in a whole plane can have very different values.", "The cut breaks 46.8 Fe–Fe (2.43 to 2.89 Å) and 39.6 Fe–Si (2.47 to 2.81 Å) bonds per nm², for the two new faces together.", "The slab's two sides differ, so its energy and stress are their means, and any pair of numbers is in the order of the terminations.", "The slab is bare and stoichiometric. A learned potential (PET-OMat) chose its cut and starting positions, from which r²SCAN relaxed it, with its middle held. A reconstruction may have been missed, and no other thickness was tried.", "The remaining notes are on the crystal's structure and ground state.", "r²SCAN puts the magnetic metals Cr, Fe and Co too low in energy beside many of their compounds, so one that has been made can seem unstable, most of all where that element is among its competing phases.", "r²SCAN can give a metal moments that are too large, or that the real one lacks, and can choose the wrong order."], "values": {"mean_surface_energy_J_per_m2": 2.46, "work_function_eV": [4.12, 4.03], "mean_tensile_surface_stress_averaged_over_directions_N_per_m": 2.1, "outer_atoms_move_out_from_slab_middle_A": [{"Fe": -0.24}, {"Fe": -0.15}], "moment_within_spheres_of_topmost_atoms_μB": [{"Fe": 2.74}, {"Fe": 3.12}], "their_moment_within_spheres_in_the_crystal_μB": [{"Fe": 2.47}, {"Fe": 2.47}]}, "structure": {"cell": {"a": 4.006, "c": 4.949}, "sites": [["Fe", "1a", 0, 0, 0], ["Fe", "2d", "1/3", "2/3", 0.1762], ["Fe", "2d", "1/3", "2/3", 0.6751], ["Si", "1b", 0, 0, 0.5]], "relaxed_in": "r²SCAN", "starting_structure": "a calculated one from the Alexandria database", "slab": {"atoms": 36, "thickness_A": 14.8, "surface_cell": {"a": 4.01, "b": 6.94, "gamma": 90.0}}}, "ground_state": {"method": "r²SCAN", "program": "dft", "energy_above_hull_meV_per_atom": 1, "magnetic_order": "ferromagnetic"}, "notes_on_the_results": {"notes": ["Another cut of this face gives 2.47 J/m², as the mean of its two sides.", "Another cut of this face gives 2.36 J/m²."]}, "run_times": {"this_property": ["The learned potential PET-OMat, first guess at the structure, which DFT may not use (6 atoms): 7 s on 4 vCPUs (Intel Xeon).", "The learned potential PET-OMat, screening and relaxations of candidate slabs, 3 runs (at most 96 atoms): from 30 s (1 face) to 3.1 min (14 faces) on 16 vCPUs, summing to 4.3 min.", "r²SCAN relaxation in a fixed cell, 2 runs (spin-polarised, cell with vacuum, 5 steps): 5 s (18 atoms, 81 k-points) and 6 s (36 atoms, 45 k-points) on one H100 GPU.", "r²SCAN relaxation in a fixed cell, 3 runs (spin-polarised, cell with vacuum): from 62 s (18 atoms, 72 k-points, 6 steps) to 3.4 min (36 atoms, 54 k-points, 5 steps) on 16 vCPUs (Intel Xeon), summing to 6.2 min.", "r²SCAN single point, 6 runs (spin-polarised): from 55 s (6 atoms, 2,926 k-points) to 6.4 min (36 atoms, 112 k-points, cell with vacuum) on 16 vCPUs (Intel Xeon), summing to 16 min.", "r²SCAN single point, 3 runs (spin-polarised): from 49 s (6 atoms, 14×14×14 k-mesh) to 4.7 min (6 atoms, 3,234 k-points) on 4 vCPUs, summing to 6.4 min.", "Together these used 7.5 vCPU-hours and 11 s of an H100.", "These runs were for 5 cuts of its faces together."]}}